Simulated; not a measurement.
{"fragment": "CH3CH(CH3)CH2C(CH3)CH3", "formula": "C7H15", "face": "Ru(0001)", "about": "Part of a network of reactions for the thermal atomic layer deposition of Ru on itself. The slab was cut from the crystal at rev-vdW-DF2's lattice (a = 2.711, c = 4.276 Å), and is 6.4 Å thick, with its lowest 50% of atoms held. In rev-vdW-DF2's tests of this slab with Cl, CO and an adatom, a finer k-mesh than the energies' moved an energy of adsorption by up to 0.01 eV (0.5%), a wider cell (where the site was the same) by 0.01 eV (0.6%), and more held layers by 0.07 eV (3.3%), where the percentages are of those energies' mean size.", "method": "Plane-wave PAW DFT. rev-vdW-DF2 made the structures and vibrations, from starts that learned potentials proposed, and r²SCAN+rVV10, optB88-vdW and RPBE are single points on those structures. optB88-vdW is close kin to rev-vdW-DF2, so their agreement shows little, and RPBE has no dispersion, so it binds large fragments too weakly. A star marks what is adsorbed. Each fragment is alone in its cell on a clean face, where a film that grows is crowded and rough. Energies are electronic, with no zero-point energy unless they say so. The slab is Ru64, with its lowest 32 atoms held, in a cell of 1.02 nm² by 25 Å, with a dipole correction. Its k-mesh is 2×2 shifted for structures and 3×3 shifted for energies, which are extrapolated from a Gaussian smearing of 0.2 eV. Each energy had a search for lower electronic states. rev-vdW-DF2's also tested for a magnet, and the other methods have spin only where it found one. Free molecules and solids were relaxed in rev-vdW-DF2 too, in cells and meshes of their own, and each method has one cutoff for them and the slab. Atoms count as bonded within 1.22 times the sum of their covalent radii plus 0.1 Å, and hollows of different stacking aren't told apart. Wavenumbers are with the slab held still, so by the reduced mass the stretch of a bond to one of its atoms is too low, by up to about half where that atom is much the lighter.", "search": "The learned potential PET-MAD relaxed 64 starts, which were made by docking it at random sites. It then tried 32 changes to the lowest. Another learned potential relaxed 96 more starts. DFT relaxed 5 of the proposed structures.", "known_errors": ["Against 9 binding energies of H, O and small molecules on Ru, Rh and Ir, derived from measurements, the mean absolute error was 0.33 eV (29% of the mean size) in rev-vdW-DF2, 0.49 (43%) in r²SCAN+rVV10, 0.33 (29%) in optB88-vdW and 0.29 (25%) in RPBE. In rev-vdW-DF2, all of them were too strong. RPBE's error is mostly that of NH₃ and two alkanes, which it binds too weakly or not at all. In rev-vdW-DF2, 7 differences between them of over 0.2 eV (0.61 on average) were 25% off, and 100% had the right sign. So rev-vdW-DF2 missed our pass mark (0.2 eV and 25%, with differences under 50% off and 85% right in sign). Trends between faces are barely tested. No measured case had a halogen, a precursor or a large ligand, or was on Mo or a compound.", "A random 75 early fragments were searched again, about three times as hard and from another seed. In rev-vdW-DF2 that found a state over 0.1 eV lower (3% of a mean formation energy) in 6 of them, by at most 0.8 eV. The larger ones among them had had about 50 to 65 starts on PET-MAD, where later ones have 112."], "formation_energy_eV": {"reaction": "7 CH4(g) → CH3CH(CH3)CH2C(CH3)CH3* + 6.5 H2(g)", "rev-vdW-DF2": 3.67, "r²SCAN+rVV10": 3.93, "optB88-vdW": 3.63, "RPBE": 6.52, "range": "2.89 eV, 65% of their mean size (0.30 eV without RPBE)", "signs": "agree"}, "in_rev-vdW-DF2": {"bonded": "C to 1 Ru; H to 1 Ru", "bonds_to_the_slab_Å": {"C5–Ru(s)": [2.19], "H14–Ru(s)": [1.99]}, "own_bonds_Å": {"C1–C5": 1.53, "C5–C6": 1.52, "C5–C10": 1.54, "C10–C13": 1.53, "C13–C15": 1.53, "C13–C19": 1.53}, "bader_charge_e": -0.2, "bader_charges_e": {"C1": -0.01, "C5": -0.11, "C6": -0.0, "C10": 0.03, "C13": 0.07, "C15": 0.02, "C19": 0.01}, "work_function_eV": {"clean": 5.3, "with_it": 4.33}, "d_band_centre_of_the_bonded_atoms_when_clean_eV": -1.46, "largest_move_of_a_slab_atom_Å": 0.06, "wavenumbers_cm-1": "40 53 70 80 108 156 187 203 222 224 257 299 325 392 412 416 428 481 502 772 820 825 868 883 900 927 939 956 1005 1051 1064 1104 1131 1148 1188 1218 1256 1290 1306 1327 1343 1354 1363 1375 1395 1419 1426 1428 1441 1442 1454 2507 2603 2649 2817 2833 2839 2873 2889 2896 2904 2939 2968 2994 2999 3045", "poses_and_their_eV_above_it_on_the_structures_mesh": [["C to 1 Ru; H to 1 Ru", 0.0], ["C to 1 Ru; H to 1 Ru", 0.05]], "structure_Å": "C1 0.00 0.00 2.59; H2 -0.86 0.52 2.08; H3 -0.24 0.15 3.67; H4 0.93 0.56 2.39; C5 0.11 -1.48 2.24; C6 -1.21 -2.14 2.62; H7 -2.09 -1.61 2.16; H8 -1.28 -3.21 2.35; H9 -1.42 -2.07 3.72; C10 1.31 -2.03 3.04; H11 1.16 -1.74 4.11; H12 2.20 -1.46 2.71; C13 1.67 -3.52 3.04; H14 1.56 -3.92 1.98; C15 0.78 -4.42 3.90; H16 0.82 -4.09 4.95; H17 1.15 -5.46 3.86; H18 -0.27 -4.43 3.58; C19 3.14 -3.71 3.44; H20 3.81 -3.14 2.77; H21 3.43 -4.77 3.40; H22 3.30 -3.34 4.47; Ru(s) 0.35 -1.61 0.06; Ru(s) 1.71 -3.96 0.00"}, "run_times": ["a search for a fragment's poses with the learned potential PET-MAD (86 atoms): 267 s on 16 vCPUs (AMD EPYC).", "relaxations with a learned potential, and not DFT (86 atoms): 16 s on one shared H100.", "rev-vdW-DF2 relaxation of a slab, 6 runs (64 to 86 atoms): 29 to 211 s each on 16 vCPUs (AMD EPYC).", "rev-vdW-DF2 single point on a slab, with a search for lower electronic states, 3 runs (64 to 86 atoms): 18 to 319 s each on 16 vCPUs (AMD EPYC).", "r²SCAN+rVV10 single point on a slab, with a search for lower electronic states, 2 runs (64 to 86 atoms): 115 to 142 s each on 16 vCPUs (AMD EPYC).", "optB88-vdW single point on a slab, with a search for lower electronic states, 2 runs (64 to 86 atoms): 35 to 55 s each on 16 vCPUs (AMD EPYC).", "RPBE single point on a slab, with a search for lower electronic states, 2 runs (64 to 86 atoms): 31 to 38 s each on 16 vCPUs (AMD EPYC).", "rev-vdW-DF2 force constants of an adsorbate by finite differences in the DFT code, 4 runs (86 atoms): 447 to 567 s each on 16 vCPUs (AMD EPYC)."]}